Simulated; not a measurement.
{"material": "amorphous Y₀.₉Hf₀.₁O₁.₁₃N₀.₂₈ on GaN", "family": "amorphous insulators on GaN and silicon carbide", "design": {"channel": "GaN", "host": "Y", "guest": "Hf", "share": 0.1, "nitrogen": 0.2}, "what": "one periodic stack of amorphous Y₀.₉Hf₀.₁O₁.₁₃N₀.₂₈ and GaN(0001), with two interfaces", "formula": "Ga120Hf4Y40H18N134O56", "method": "Quenched from the melt with the learned potential PET-MAD, and partly relaxed in r²SCAN with the channel's inner planes held. The barriers use this stack's line-up, HSE06 edges for the channel, and dielectric-dependent PBE0 edges for the vibrating glass. The channel is two mirrored halves, whose backs are capped with hydrogen and face each other across a gap.", "check_against_measurements": {"summary": "Barriers for holes were compared with 18 photoemission values from three groups, mostly of simple oxides on GaN. A change of insulator within one group's values was 0.63 eV off, against 1.03 eV for predicting no change, but among the metal oxides alone it was hardly better than predicting no change. Barriers for electrons failed the same check (1.6 eV off, no better than no change), and oxynitrides, the interface's own dipole and the other properties are unchecked.", "properties": {"barrier for holes": {"bar": "missed, with an error in a change of 0.63 eV, where 0.5 was allowed and predicting no change gives 1.03", "least_change_taken_as_resolved": "0.65 eV"}}, "failed": {"barrier for electrons": "an error in a change of 1.63 eV, against a bar of 0.50 and 1.60 for predicting no change"}}, "known_limit": "Against 12 measured cases on GaN and SiC, ten of this method's conduction edges were within about 0.8 eV, as often high as low. MgO's was about 3 eV too low, and that of an oxide of Al and Ti 1.5 eV too high. So a change in the barrier for electrons between insulators was no better than predicting none.", "caveats": ["By our own rule, a cell is partly crystallised if its cations' strongest Bragg peak is over half a perfect crystal's. Glassy ones have 0.15 to 0.4 of it, and some lie between.", "The hybrid's gaps of these glasses can miss those of real films by about 2 eV either way. Silica's is 9.9 eV against a measured 8.9 (Afanas'ev and Stesmans, 2000), and MgO's barriers on GaN are 2.3 eV for holes and 0.1 for electrons, against a measured 1.2 and 2.8 (Supardan and colleagues, 2019)."], "quench_ps": 13.8, "partly_crystallised": false, "strongest_bragg_peak_of_the_cations": 0.316, "barriers_ev": {"electrons": 0.647, "holes": 0.142}, "r2scan_gap_at_one_k_point_ev": 1.797, "largest_force_left_ev_angstrom": 0.022, "structure_from_learned_potential": {"lattice_angstrom": [[9.567, 5.524, 0.0], [-9.567, 5.524, 0.0], [0.0, 0.0, 47.613]], "sites_fractional": [["Ga", 0.974, 0.4819, 0.5887], ["Ga", 0.1712, 0.8137, 0.5886], ["Ga", 0.0253, 0.0085, 0.5893], ["Ga", 0.1661, 0.3451, 0.589], ["Ga", 0.3245, 0.68, 0.5884], ["Ga", 0.3164, 0.1538, 0.5896], ["Ga", 0.4975, 0.4873, 0.5935], ["Ga", 0.6575, 0.8263, 0.5914], ["Ga", 0.5061, 0.0088, 0.5914], ["Ga", 0.6839, 0.3379, 0.589], ["Ga", 0.8326, 0.677, 0.5889], ["Ga", 0.832, 0.1501, 0.591], ["N", 0.1469, 0.6434, 0.5728], ["N", 0.3318, 0.9942, 0.5768], ["N", 0.1705, 0.182, 0.5738], ["N", 0.3384, 0.5101, 0.5782], ["N", 0.4995, 0.8404, 0.5761], ["N", 0.499, 0.3196, 0.5778], ["N", 0.6585, 0.6603, 0.577], ["N", 0.8385, 0.9865, 0.5772], ["N", 0.674, 0.1658, 0.5761], ["N", 0.8282, 0.5099, 0.5736], ["N", 0.0096, 0.8334, 0.5764], ["N", 0.9913, 0.3247, 0.5763], ["Ga", 0.1641, 0.6638, 0.5332], ["Ga", 0.334, 0.9997, 0.5352], ["Ga", 0.1671, 0.1687, 0.5337], ["Ga", 0.3349, 0.5017, 0.5359], ["Ga", 0.5007, 0.8349, 0.5351], ["Ga", 0.5001, 0.3319, 0.5359], ["Ga", 0.665, 0.6655, 0.5356], ["Ga", 0.8339, 0.9978, 0.5357], ["Ga", 0.6675, 0.1661, 0.5351], ["Ga", 0.8331, 0.5017, 0.5336], ["Ga", 0.0011, 0.8329, 0.5349], ["Ga", 0.9989, 0.3322, 0.5349], ["N", 0.0, 0.5, 0.5213], ["N", 0.1667, 0.8333, 0.5213], ["N", 0.0, 0.0, 0.5213], ["N", 0.1667, 0.3333, 0.5213], ["N", 0.3333, 0.6667, 0.5213], ["N", 0.3333, 0.1667, 0.5213], ["N", 0.5, 0.5, 0.5213], ["N", 0.6667, 0.8333, 0.5213], ["N", 0.5, 0.0, 0.5213], ["N", 0.6667, 0.3333, 0.5213], ["N", 0.8333, 0.6667, 0.5213], ["N", 0.8333, 0.1667, 0.5213], ["Ga", 0.0, 0.5, 0.4802], ["Ga", 0.1667, 0.8333, 0.4802], ["Ga", 0.0, 0.0, 0.4802], ["Ga", 0.1667, 0.3333, 0.4802], ["Ga", 0.3333, 0.6667, 0.4802], ["Ga", 0.3333, 0.1667, 0.4802], ["Ga", 0.5, 0.5, 0.4802], ["Ga", 0.6667, 0.8333, 0.4802], ["Ga", 0.5, 0.0, 0.4802], ["Ga", 0.6667, 0.3333, 0.4802], ["Ga", 0.8333, 0.6667, 0.4802], ["Ga", 0.8333, 0.1667, 0.4802], ["N", 0.1667, 0.6667, 0.4667], ["N", 0.3333, 1.0, 0.4667], ["N", 0.1667, 0.1667, 0.4667], ["N", 0.3333, 0.5, 0.4667], ["N", 0.5, 0.8333, 0.4667], ["N", 0.5, 0.3333, 0.4667], ["N", 0.6667, 0.6667, 0.4667], ["N", 0.8333, 1.0, 0.4667], ["N", 0.6667, 0.1667, 0.4667], ["N", 0.8333, 0.5, 0.4667], ["N", 0.0, 0.8333, 0.4667], ["N", 1.0, 0.3333, 0.4667], ["Ga", 0.1667, 0.6667, 0.4256], ["Ga", 0.3333, 1.0, 0.4256], ["Ga", 0.1667, 0.1667, 0.4256], ["Ga", 0.3333, 0.5, 0.4256], ["Ga", 0.5, 0.8333, 0.4256], ["Ga", 0.5, 0.3333, 0.4256], ["Ga", 0.6667, 0.6667, 0.4256], ["Ga", 0.8333, 1.0, 0.4256], ["Ga", 0.6667, 0.1667, 0.4256], ["Ga", 0.8333, 0.5, 0.4256], ["Ga", 0.0, 0.8333, 0.4256], ["Ga", 1.0, 0.3333, 0.4256], ["N", 0.0, 0.5, 0.4122], ["N", 0.1667, 0.8333, 0.4122], ["N", 0.0, 0.0, 0.4122], ["N", 0.1667, 0.3333, 0.4122], ["N", 0.3333, 0.6667, 0.4122], ["N", 0.3333, 0.1667, 0.4122], ["N", 0.5, 0.5, 0.4122], ["N", 0.6667, 0.8333, 0.4122], ["N", 0.5, 0.0, 0.4122], ["N", 0.6667, 0.3333, 0.4122], ["N", 0.8333, 0.6667, 0.4122], ["N", 0.8333, 0.1667, 0.4122], ["Ga", 0.0, 0.5, 0.3711], ["Ga", 0.1667, 0.8333, 0.3711], ["Ga", 0.0, 0.0, 0.3711], ["Ga", 0.1667, 0.3333, 0.3711], ["Ga", 0.3333, 0.6667, 0.3711], ["Ga", 0.3333, 0.1667, 0.3711], ["Ga", 0.5, 0.5, 0.3711], ["Ga", 0.6667, 0.8333, 0.3711], ["Ga", 0.5, 0.0, 0.3711], ["Ga", 0.6667, 0.3333, 0.3711], ["Ga", 0.8333, 0.6667, 0.3711], ["Ga", 0.8333, 0.1667, 0.3711], ["N", 0.1667, 0.6667, 0.3576], ["N", 0.3333, 1.0, 0.3576], ["N", 0.1667, 0.1667, 0.3576], ["N", 0.3333, 0.5, 0.3576], ["N", 0.5, 0.8333, 0.3576], ["N", 0.5, 0.3333, 0.3576], ["N", 0.6667, 0.6667, 0.3576], ["N", 0.8333, 1.0, 0.3576], ["N", 0.6667, 0.1667, 0.3576], ["N", 0.8333, 0.5, 0.3576], ["N", 0.0, 0.8333, 0.3576], ["N", 1.0, 0.3333, 0.3576], ["H", 0.3333, 1.0, 0.3362], ["H", 0.1667, 0.1667, 0.3362], ["H", 0.3333, 0.5, 0.3362], ["H", 0.5, 0.8333, 0.3362], ["H", 0.6667, 0.6667, 0.3362], ["H", 0.6667, 0.1667, 0.3362], ["H", 0.8333, 0.5, 0.3362], ["H", 0.0, 0.8333, 0.3362], ["H", 1.0, 0.3333, 0.3362], ["Ga", 0.9991, 0.4973, 0.9968], ["Ga", 0.1681, 0.8346, 0.0075], ["Ga", 0.004, 0.0026, 0.0013], ["Ga", 0.1634, 0.3346, 0.9966], ["Ga", 0.3281, 0.678, 0.0019], ["Ga", 0.339, 0.1709, 0.9991], ["Ga", 0.4999, 0.508, 0.9988], ["Ga", 0.6736, 0.853, 0.0024], ["Ga", 0.5174, 0.995, 0.9989], ["Ga", 0.6691, 0.336, 0.9994], ["Ga", 0.8335, 0.6704, 0.9948], ["Ga", 0.8187, 0.151, 0.0013], ["N", 0.1589, 0.6636, 0.015], ["N", 0.3429, 0.0013, 0.0111], ["N", 0.1725, 0.1723, 0.0127], ["N", 0.3284, 0.5047, 0.0113], ["N", 0.4986, 0.8294, 0.0166], ["N", 0.5026, 0.3411, 0.0125], ["N", 0.6695, 0.6762, 0.0114], ["N", 0.8432, 0.0033, 0.0165], ["N", 0.6641, 0.1709, 0.0147], ["N", 0.8355, 0.505, 0.0118], ["N", 0.9997, 0.833, 0.0135], ["N", 0.9927, 0.3257, 0.0113], ["Ga", 0.1651, 0.664, 0.0558], ["Ga", 0.3371, 0.0024, 0.0545], ["Ga", 0.1675, 0.1683, 0.0539], ["Ga", 0.3326, 0.5, 0.0536], ["Ga", 0.5, 0.833, 0.0562], ["Ga", 0.5013, 0.335, 0.0539], ["Ga", 0.6675, 0.6679, 0.0535], ["Ga", 0.8347, 0.0007, 0.0562], ["Ga", 0.6666, 0.168, 0.055], ["Ga", 0.8342, 0.5012, 0.0531], ["Ga", 0.9972, 0.8323, 0.055], ["Ga", 0.9993, 0.3323, 0.0533], ["N", 0.0, 0.5, 0.068], ["N", 0.1667, 0.8333, 0.068], ["N", 0.0, 0.0, 0.068], ["N", 0.1667, 0.3333, 0.068], ["N", 0.3333, 0.6667, 0.068], ["N", 0.3333, 0.1667, 0.068], ["N", 0.5, 0.5, 0.068], ["N", 0.6667, 0.8333, 0.068], ["N", 0.5, 0.0, 0.068], ["N", 0.6667, 0.3333, 0.068], ["N", 0.8333, 0.6667, 0.068], ["N", 0.8333, 0.1667, 0.068], ["Ga", 0.0, 0.5, 0.1091], ["Ga", 0.1667, 0.8333, 0.1091], ["Ga", 0.0, 0.0, 0.1091], ["Ga", 0.1667, 0.3333, 0.1091], ["Ga", 0.3333, 0.6667, 0.1091], ["Ga", 0.3333, 0.1667, 0.1091], ["Ga", 0.5, 0.5, 0.1091], ["Ga", 0.6667, 0.8333, 0.1091], ["Ga", 0.5, 0.0, 0.1091], ["Ga", 0.6667, 0.3333, 0.1091], ["Ga", 0.8333, 0.6667, 0.1091], ["Ga", 0.8333, 0.1667, 0.1091], ["N", 0.1667, 0.6667, 0.1225], ["N", 0.3333, 1.0, 0.1225], ["N", 0.1667, 0.1667, 0.1225], ["N", 0.3333, 0.5, 0.1225], ["N", 0.5, 0.8333, 0.1225], ["N", 0.5, 0.3333, 0.1225], ["N", 0.6667, 0.6667, 0.1225], ["N", 0.8333, 1.0, 0.1225], ["N", 0.6667, 0.1667, 0.1225], ["N", 0.8333, 0.5, 0.1225], ["N", 0.0, 0.8333, 0.1225], ["N", 1.0, 0.3333, 0.1225], ["Ga", 0.1667, 0.6667, 0.1636], ["Ga", 0.3333, 1.0, 0.1636], ["Ga", 0.1667, 0.1667, 0.1636], ["Ga", 0.3333, 0.5, 0.1636], ["Ga", 0.5, 0.8333, 0.1636], ["Ga", 0.5, 0.3333, 0.1636], ["Ga", 0.6667, 0.6667, 0.1636], ["Ga", 0.8333, 1.0, 0.1636], ["Ga", 0.6667, 0.1667, 0.1636], ["Ga", 0.8333, 0.5, 0.1636], ["Ga", 0.0, 0.8333, 0.1636], ["Ga", 1.0, 0.3333, 0.1636], ["N", 0.0, 0.5, 0.1771], ["N", 0.1667, 0.8333, 0.1771], ["N", 0.0, 0.0, 0.1771], ["N", 0.1667, 0.3333, 0.1771], ["N", 0.3333, 0.6667, 0.1771], ["N", 0.3333, 0.1667, 0.1771], ["N", 0.5, 0.5, 0.1771], ["N", 0.6667, 0.8333, 0.1771], ["N", 0.5, 0.0, 0.1771], ["N", 0.6667, 0.3333, 0.1771], ["N", 0.8333, 0.6667, 0.1771], ["N", 0.8333, 0.1667, 0.1771], ["Ga", 0.0, 0.5, 0.2182], ["Ga", 0.1667, 0.8333, 0.2182], ["Ga", 0.0, 0.0, 0.2182], ["Ga", 0.1667, 0.3333, 0.2182], ["Ga", 0.3333, 0.6667, 0.2182], ["Ga", 0.3333, 0.1667, 0.2182], ["Ga", 0.5, 0.5, 0.2182], ["Ga", 0.6667, 0.8333, 0.2182], ["Ga", 0.5, 0.0, 0.2182], ["Ga", 0.6667, 0.3333, 0.2182], ["Ga", 0.8333, 0.6667, 0.2182], ["Ga", 0.8333, 0.1667, 0.2182], ["N", 0.1667, 0.6667, 0.2316], ["N", 0.3333, 1.0, 0.2316], ["N", 0.1667, 0.1667, 0.2316], ["N", 0.3333, 0.5, 0.2316], ["N", 0.5, 0.8333, 0.2316], ["N", 0.5, 0.3333, 0.2316], ["N", 0.6667, 0.6667, 0.2316], ["N", 0.8333, 1.0, 0.2316], ["N", 0.6667, 0.1667, 0.2316], ["N", 0.8333, 0.5, 0.2316], ["N", 0.0, 0.8333, 0.2316], ["N", 1.0, 0.3333, 0.2316], ["H", 0.3333, 1.0, 0.2531], ["H", 0.1667, 0.1667, 0.2531], ["H", 0.3333, 0.5, 0.2531], ["H", 0.5, 0.8333, 0.2531], ["H", 0.6667, 0.6667, 0.2531], ["H", 0.6667, 0.1667, 0.2531], ["H", 0.8333, 0.5, 0.2531], ["H", 0.0, 0.8333, 0.2531], ["H", 1.0, 0.3333, 0.2531], ["Y", 0.3185, 0.5777, 0.8186], ["O", 0.8366, 0.106, 0.6286], ["O", 0.8812, 0.8065, 0.8811], ["O", 0.1623, 0.3762, 0.6288], ["O", 0.0459, 0.612, 0.905], ["Y", 0.6263, 0.2947, 0.6531], ["Y", 0.2758, 0.0488, 0.8788], ["O", 0.0521, 0.6001, 0.8302], ["O", 0.4229, 0.8019, 0.8322], ["O", 0.6112, 0.2336, 0.7337], ["O", 0.6716, 0.3259, 0.9605], ["O", 0.887, 0.0803, 0.8168], ["Y", 0.6772, 0.3272, 0.8628], ["O", 0.9215, 0.0927, 0.9166], ["O", 0.2811, 0.4009, 0.6865], ["Y", 0.7258, 0.0691, 0.9298], ["Y", 0.4008, 0.0888, 0.7125], ["O", 0.257, 0.4077, 0.7428], ["O", 0.6871, 0.8947, 0.8572], ["O", 0.4035, 0.1759, 0.6707], ["O", 0.1664, 0.3331, 0.9571], ["O", 0.9924, 0.5757, 0.7313], ["Y", 0.49, 0.7103, 0.9459], ["Y", 0.1112, 0.2219, 0.7148], ["N", 0.4286, 0.4745, 0.8005], ["Y", 0.2833, 0.2742, 0.6507], ["O", 0.5794, 0.7894, 0.7726], ["Y", 0.8641, 0.5961, 0.8055], ["O", 0.3242, 0.6447, 0.9156], ["N", 0.697, 0.4814, 0.7734], ["O", 0.4673, 0.6783, 0.6771], ["Y", 0.5103, 0.3567, 0.9364], ["Y", 0.0335, 0.98, 0.8221], ["Y", 0.9477, 0.2817, 0.6538], ["O", 0.3437, 0.1791, 0.9606], ["Y", 0.1614, 0.1513, 0.9371], ["O", 0.8377, 0.2446, 0.8711], ["Y", 0.6311, 0.2354, 0.7828], ["O", 0.1811, 0.4273, 0.8501], ["N", 0.7537, 0.7422, 0.8099], ["Hf", 0.604, 0.6097, 0.7791], ["N", 0.1689, 0.0578, 0.6234], ["Hf", 0.9424, 0.1648, 0.7743], ["O", 0.3305, 0.2753, 0.9056], ["O", 0.2549, 0.8966, 0.7355], ["Hf", 0.7451, 0.1671, 0.7219], ["O", 0.0778, 0.824, 0.6696], ["O", 0.045, 0.1503, 0.6724], ["Y", 0.1587, 0.7318, 0.7038], ["Hf", 0.3991, 0.5579, 0.7134], ["Y", 0.9762, 0.3696, 0.8335], ["N", 0.2578, 0.7515, 0.622], ["Y", 0.2557, 0.8362, 0.8102], ["O", 0.7701, 0.8587, 0.6783], ["Y", 0.8997, 0.0767, 0.8702], ["O", 0.8452, 0.7197, 0.6286], ["O", 0.7426, 0.5062, 0.6766], ["N", 0.5848, 0.6025, 0.7314], ["O", 0.6044, 0.794, 0.6289], ["N", 0.119, 0.1214, 0.8595], ["Y", 0.4378, 0.8522, 0.7528], ["O", 0.0584, 0.8244, 0.7923], ["Y", 0.6914, 0.6869, 0.8552], ["Y", 0.6363, 0.6424, 0.6545], ["Y", 0.9684, 0.9396, 0.6542], ["O", 0.628, 0.8597, 0.9156], ["Y", 0.2261, 0.7899, 0.929], ["O", 0.9934, 0.9978, 0.9633], ["Y", 0.2974, 0.953, 0.6453], ["O", 0.4425, 0.0111, 0.786], ["O", 0.74, 0.201, 0.6794], ["O", 0.1635, 0.8903, 0.8467], ["Y", 0.9018, 0.8554, 0.9274], ["O", 0.7378, 0.1128, 0.7733], ["N", 0.8318, 0.6761, 0.9553], ["O", 0.2984, 0.6603, 0.7249], ["O", 0.0823, 0.5386, 0.6702], ["O", 0.7909, 0.5542, 0.8509], ["N", 0.034, 0.5106, 0.9581], ["Y", 0.2754, 0.5901, 0.6497], ["O", 0.4528, 0.2303, 0.8559], ["Y", 0.1133, 0.4992, 0.7532], ["O", 0.2562, 0.1491, 0.7326], ["Y", 0.663, 0.9153, 0.8113], ["O", 0.1336, 0.9334, 0.9179], ["Y", 0.3192, 0.3423, 0.8615], ["O", 0.2631, 0.6786, 0.7826], ["N", 0.6702, 0.9944, 0.9732], ["Y", 0.1261, 0.4556, 0.9256], ["Y", 0.0793, 0.9294, 0.7522], ["O", 0.3726, 0.9152, 0.8963], ["N", 0.8311, 0.3969, 0.6242], ["O", 0.3747, 0.9045, 0.6827], ["O", 0.1198, 0.1215, 0.7859], ["Y", 0.4681, 0.7904, 0.8775], ["Y", 0.5988, 0.9314, 0.6667], ["O", 0.9004, 0.7696, 0.7291], ["Y", 0.8511, 0.5068, 0.9368], ["N", 0.9546, 0.2722, 0.7349], ["Y", 0.7736, 0.5432, 0.7276], ["O", 0.3513, 0.7707, 0.9666], ["O", 0.6767, 0.4013, 0.9051], ["O", 0.4666, 0.5911, 0.8631], ["O", 0.4976, 0.5243, 0.9594], ["N", 0.6204, 0.961, 0.7176], ["N", 0.4913, 0.4389, 0.6324], ["O", 0.0596, 0.3605, 0.7912], ["Y", 0.3137, 0.2969, 0.7717], ["O", 0.7686, 0.3394, 0.8178], ["Y", 0.9351, 0.6013, 0.6511], ["Y", 0.745, 0.8449, 0.7247], ["Y", 0.0038, 0.6975, 0.8682], ["O", 0.5229, 0.0603, 0.6303], ["O", 0.9421, 0.0266, 0.7439]]}, "structure_after_r2scan": {"lattice_angstrom": [[9.567, 5.524, 0.0], [-9.567, 5.524, 0.0], [0.0, 0.0, 47.613]], "sites_fractional": [["Ga", 0.9742, 0.4813, 0.5888], ["Ga", 0.1704, 0.8135, 0.5885], ["Ga", 0.025, 0.0078, 0.5895], ["Ga", 0.1652, 0.3436, 0.589], ["Ga", 0.3244, 0.6801, 0.5884], ["Ga", 0.3157, 0.1525, 0.5897], ["Ga", 0.4947, 0.4877, 0.5933], ["Ga", 0.6576, 0.8259, 0.5916], ["Ga", 0.5067, 0.0088, 0.591], ["Ga", 0.6842, 0.3375, 0.5894], ["Ga", 0.8322, 0.6761, 0.5889], ["Ga", 0.8321, 0.1504, 0.591], ["N", 0.1467, 0.6437, 0.5727], ["N", 0.3317, 0.9933, 0.5767], ["N", 0.1704, 0.1813, 0.5738], ["N", 0.3361, 0.5097, 0.5779], ["N", 0.5001, 0.8402, 0.5761], ["N", 0.499, 0.3201, 0.5783], ["N", 0.6585, 0.6603, 0.5771], ["N", 0.8382, 0.9864, 0.5774], ["N", 0.6743, 0.1661, 0.576], ["N", 0.8286, 0.5096, 0.5737], ["N", 0.0088, 0.8328, 0.5764], ["N", 0.9912, 0.3246, 0.5762], ["Ga", 0.164, 0.6637, 0.5333], ["Ga", 0.334, 0.9995, 0.5352], ["Ga", 0.1671, 0.1688, 0.5338], ["Ga", 0.3346, 0.5018, 0.5359], ["Ga", 0.5009, 0.835, 0.5352], ["Ga", 0.5003, 0.3317, 0.5362], ["Ga", 0.6649, 0.6655, 0.5358], ["Ga", 0.8339, 0.9976, 0.5359], ["Ga", 0.6677, 0.1664, 0.5351], ["Ga", 0.8332, 0.5018, 0.5337], ["Ga", 0.001, 0.8329, 0.535], ["Ga", 0.9988, 0.3322, 0.535], ["N", 0.0, 0.5, 0.5213], ["N", 0.1667, 0.8333, 0.5213], ["N", 0.0, 0.0, 0.5213], ["N", 0.1667, 0.3333, 0.5213], ["N", 0.3333, 0.6667, 0.5213], ["N", 0.3333, 0.1667, 0.5213], ["N", 0.5, 0.5, 0.5213], ["N", 0.6667, 0.8333, 0.5213], ["N", 0.5, 0.0, 0.5213], ["N", 0.6667, 0.3333, 0.5213], ["N", 0.8333, 0.6667, 0.5213], ["N", 0.8333, 0.1667, 0.5213], ["Ga", 0.0, 0.5, 0.4802], ["Ga", 0.1667, 0.8333, 0.4802], ["Ga", 0.0, 0.0, 0.4802], ["Ga", 0.1667, 0.3333, 0.4802], ["Ga", 0.3333, 0.6667, 0.4802], ["Ga", 0.3333, 0.1667, 0.4802], ["Ga", 0.5, 0.5, 0.4802], ["Ga", 0.6667, 0.8333, 0.4802], ["Ga", 0.5, 0.0, 0.4802], ["Ga", 0.6667, 0.3333, 0.4802], ["Ga", 0.8333, 0.6667, 0.4802], ["Ga", 0.8333, 0.1667, 0.4802], ["N", 0.1667, 0.6667, 0.4667], ["N", 0.3333, 1.0, 0.4667], ["N", 0.1667, 0.1667, 0.4667], ["N", 0.3333, 0.5, 0.4667], ["N", 0.5, 0.8333, 0.4667], ["N", 0.5, 0.3333, 0.4667], ["N", 0.6667, 0.6667, 0.4667], ["N", 0.8333, 1.0, 0.4667], ["N", 0.6667, 0.1667, 0.4667], ["N", 0.8333, 0.5, 0.4667], ["N", 0.0, 0.8333, 0.4667], ["N", 1.0, 0.3333, 0.4667], ["Ga", 0.1667, 0.6667, 0.4256], ["Ga", 0.3333, 1.0, 0.4256], ["Ga", 0.1667, 0.1667, 0.4256], ["Ga", 0.3333, 0.5, 0.4256], ["Ga", 0.5, 0.8333, 0.4256], ["Ga", 0.5, 0.3333, 0.4256], ["Ga", 0.6667, 0.6667, 0.4256], ["Ga", 0.8333, 1.0, 0.4256], ["Ga", 0.6667, 0.1667, 0.4256], ["Ga", 0.8333, 0.5, 0.4256], ["Ga", 0.0, 0.8333, 0.4256], ["Ga", 1.0, 0.3333, 0.4256], ["N", 0.0, 0.5, 0.4122], ["N", 0.1667, 0.8333, 0.4122], ["N", 0.0, 0.0, 0.4122], ["N", 0.1667, 0.3333, 0.4122], ["N", 0.3333, 0.6667, 0.4122], ["N", 0.3333, 0.1667, 0.4122], ["N", 0.5, 0.5, 0.4122], ["N", 0.6667, 0.8333, 0.4122], ["N", 0.5, 0.0, 0.4122], ["N", 0.6667, 0.3333, 0.4122], ["N", 0.8333, 0.6667, 0.4122], ["N", 0.8333, 0.1667, 0.4122], ["Ga", 0.0, 0.5, 0.3711], ["Ga", 0.1667, 0.8333, 0.3711], ["Ga", 0.0, 0.0, 0.3711], ["Ga", 0.1667, 0.3333, 0.3711], ["Ga", 0.3333, 0.6667, 0.3711], ["Ga", 0.3333, 0.1667, 0.3711], ["Ga", 0.5, 0.5, 0.3711], ["Ga", 0.6667, 0.8333, 0.3711], ["Ga", 0.5, 0.0, 0.3711], ["Ga", 0.6667, 0.3333, 0.3711], ["Ga", 0.8333, 0.6667, 0.3711], ["Ga", 0.8333, 0.1667, 0.3711], ["N", 0.1667, 0.6667, 0.3576], ["N", 0.3333, 1.0, 0.3576], ["N", 0.1667, 0.1667, 0.3576], ["N", 0.3333, 0.5, 0.3576], ["N", 0.5, 0.8333, 0.3576], ["N", 0.5, 0.3333, 0.3576], ["N", 0.6667, 0.6667, 0.3576], ["N", 0.8333, 1.0, 0.3576], ["N", 0.6667, 0.1667, 0.3576], ["N", 0.8333, 0.5, 0.3576], ["N", 0.0, 0.8333, 0.3576], ["N", 1.0, 0.3333, 0.3576], ["H", 0.3333, 1.0, 0.3362], ["H", 0.1667, 0.1667, 0.3362], ["H", 0.3333, 0.5, 0.3362], ["H", 0.5, 0.8333, 0.3362], ["H", 0.6667, 0.6667, 0.3362], ["H", 0.6667, 0.1667, 0.3362], ["H", 0.8333, 0.5, 0.3362], ["H", 0.0, 0.8333, 0.3362], ["H", 1.0, 0.3333, 0.3362], ["Ga", 0.0006, 0.4974, 0.9967], ["Ga", 0.1686, 0.8344, 0.0072], ["Ga", 0.0038, 0.0016, 0.0014], ["Ga", 0.1636, 0.3338, 0.9966], ["Ga", 0.3293, 0.6784, 0.0017], ["Ga", 0.3393, 0.1707, 0.9993], ["Ga", 0.5005, 0.5069, 0.9987], ["Ga", 0.674, 0.8537, 0.0017], ["Ga", 0.5188, 0.9964, 0.9987], ["Ga", 0.6693, 0.3356, 0.9996], ["Ga", 0.8337, 0.6696, 0.9948], ["Ga", 0.8193, 0.1514, 0.0006], ["N", 0.1605, 0.6639, 0.0149], ["N", 0.3433, 0.0014, 0.0113], ["N", 0.1726, 0.1719, 0.0127], ["N", 0.3291, 0.5047, 0.0112], ["N", 0.4998, 0.8306, 0.0163], ["N", 0.5029, 0.3408, 0.0127], ["N", 0.6694, 0.6763, 0.0112], ["N", 0.8432, 0.0035, 0.0163], ["N", 0.6654, 0.1711, 0.0148], ["N", 0.8362, 0.5046, 0.0119], ["N", 0.0003, 0.8324, 0.0136], ["N", 0.9937, 0.3256, 0.0113], ["Ga", 0.1651, 0.664, 0.0556], ["Ga", 0.3373, 0.0025, 0.0544], ["Ga", 0.1675, 0.1684, 0.0538], ["Ga", 0.3325, 0.4999, 0.0534], ["Ga", 0.5002, 0.8332, 0.0559], ["Ga", 0.5013, 0.3351, 0.0539], ["Ga", 0.6676, 0.6682, 0.0532], ["Ga", 0.8345, 0.0008, 0.056], ["Ga", 0.6668, 0.1679, 0.055], ["Ga", 0.8343, 0.5012, 0.053], ["Ga", 0.9972, 0.8322, 0.0548], ["Ga", 0.999, 0.3319, 0.0531], ["N", 0.0, 0.5, 0.068], ["N", 0.1667, 0.8333, 0.068], ["N", 0.0, 0.0, 0.068], ["N", 0.1667, 0.3333, 0.068], ["N", 0.3333, 0.6667, 0.068], ["N", 0.3333, 0.1667, 0.068], ["N", 0.5, 0.5, 0.068], ["N", 0.6667, 0.8333, 0.068], ["N", 0.5, 0.0, 0.068], ["N", 0.6667, 0.3333, 0.068], ["N", 0.8333, 0.6667, 0.068], ["N", 0.8333, 0.1667, 0.068], ["Ga", 0.0, 0.5, 0.1091], ["Ga", 0.1667, 0.8333, 0.1091], ["Ga", 0.0, 0.0, 0.1091], ["Ga", 0.1667, 0.3333, 0.1091], ["Ga", 0.3333, 0.6667, 0.1091], ["Ga", 0.3333, 0.1667, 0.1091], ["Ga", 0.5, 0.5, 0.1091], ["Ga", 0.6667, 0.8333, 0.1091], ["Ga", 0.5, 0.0, 0.1091], ["Ga", 0.6667, 0.3333, 0.1091], ["Ga", 0.8333, 0.6667, 0.1091], ["Ga", 0.8333, 0.1667, 0.1091], ["N", 0.1667, 0.6667, 0.1225], ["N", 0.3333, 1.0, 0.1225], ["N", 0.1667, 0.1667, 0.1225], ["N", 0.3333, 0.5, 0.1225], ["N", 0.5, 0.8333, 0.1225], ["N", 0.5, 0.3333, 0.1225], ["N", 0.6667, 0.6667, 0.1225], ["N", 0.8333, 1.0, 0.1225], ["N", 0.6667, 0.1667, 0.1225], ["N", 0.8333, 0.5, 0.1225], ["N", 0.0, 0.8333, 0.1225], ["N", 1.0, 0.3333, 0.1225], ["Ga", 0.1667, 0.6667, 0.1636], ["Ga", 0.3333, 1.0, 0.1636], ["Ga", 0.1667, 0.1667, 0.1636], ["Ga", 0.3333, 0.5, 0.1636], ["Ga", 0.5, 0.8333, 0.1636], ["Ga", 0.5, 0.3333, 0.1636], ["Ga", 0.6667, 0.6667, 0.1636], ["Ga", 0.8333, 1.0, 0.1636], ["Ga", 0.6667, 0.1667, 0.1636], ["Ga", 0.8333, 0.5, 0.1636], ["Ga", 0.0, 0.8333, 0.1636], ["Ga", 1.0, 0.3333, 0.1636], ["N", 0.0, 0.5, 0.1771], ["N", 0.1667, 0.8333, 0.1771], ["N", 0.0, 0.0, 0.1771], ["N", 0.1667, 0.3333, 0.1771], ["N", 0.3333, 0.6667, 0.1771], ["N", 0.3333, 0.1667, 0.1771], ["N", 0.5, 0.5, 0.1771], ["N", 0.6667, 0.8333, 0.1771], ["N", 0.5, 0.0, 0.1771], ["N", 0.6667, 0.3333, 0.1771], ["N", 0.8333, 0.6667, 0.1771], ["N", 0.8333, 0.1667, 0.1771], ["Ga", 0.0, 0.5, 0.2182], ["Ga", 0.1667, 0.8333, 0.2182], ["Ga", 0.0, 0.0, 0.2182], ["Ga", 0.1667, 0.3333, 0.2182], ["Ga", 0.3333, 0.6667, 0.2182], ["Ga", 0.3333, 0.1667, 0.2182], ["Ga", 0.5, 0.5, 0.2182], ["Ga", 0.6667, 0.8333, 0.2182], ["Ga", 0.5, 0.0, 0.2182], ["Ga", 0.6667, 0.3333, 0.2182], ["Ga", 0.8333, 0.6667, 0.2182], ["Ga", 0.8333, 0.1667, 0.2182], ["N", 0.1667, 0.6667, 0.2316], ["N", 0.3333, 1.0, 0.2316], ["N", 0.1667, 0.1667, 0.2316], ["N", 0.3333, 0.5, 0.2316], ["N", 0.5, 0.8333, 0.2316], ["N", 0.5, 0.3333, 0.2316], ["N", 0.6667, 0.6667, 0.2316], ["N", 0.8333, 1.0, 0.2316], ["N", 0.6667, 0.1667, 0.2316], ["N", 0.8333, 0.5, 0.2316], ["N", 0.0, 0.8333, 0.2316], ["N", 1.0, 0.3333, 0.2316], ["H", 0.3333, 1.0, 0.2531], ["H", 0.1667, 0.1667, 0.2531], ["H", 0.3333, 0.5, 0.2531], ["H", 0.5, 0.8333, 0.2531], ["H", 0.6667, 0.6667, 0.2531], ["H", 0.6667, 0.1667, 0.2531], ["H", 0.8333, 0.5, 0.2531], ["H", 0.0, 0.8333, 0.2531], ["H", 1.0, 0.3333, 0.2531], ["Y", 0.2971, 0.5599, 0.8141], ["O", 0.837, 0.1078, 0.6285], ["O", 0.8828, 0.8051, 0.8809], ["O", 0.1582, 0.3687, 0.6287], ["O", 0.0379, 0.6029, 0.9048], ["Y", 0.6294, 0.282, 0.654], ["Y", 0.274, 0.0447, 0.8791], ["O", 0.052, 0.5929, 0.8304], ["O", 0.4135, 0.7766, 0.8313], ["O", 0.6077, 0.2247, 0.734], ["O", 0.6689, 0.3239, 0.9609], ["O", 0.8846, 0.0697, 0.8165], ["Y", 0.6761, 0.3196, 0.8629], ["O", 0.9175, 0.0792, 0.9168], ["O", 0.2777, 0.3958, 0.6864], ["Y", 0.7231, 0.0623, 0.9288], ["Y", 0.4002, 0.0831, 0.7122], ["O", 0.2566, 0.4003, 0.7429], ["O", 0.6781, 0.8794, 0.8572], ["O", 0.4044, 0.1718, 0.6704], ["O", 0.1624, 0.3279, 0.9571], ["O", 0.9893, 0.5676, 0.7295], ["Y", 0.4805, 0.6983, 0.9449], ["Y", 0.1113, 0.2139, 0.7149], ["N", 0.4236, 0.4652, 0.8008], ["Y", 0.2813, 0.2682, 0.6508], ["O", 0.5723, 0.7766, 0.7723], ["Y", 0.8621, 0.5896, 0.8057], ["O", 0.3116, 0.6307, 0.9158], ["N", 0.6938, 0.4718, 0.7738], ["O", 0.4675, 0.6741, 0.6774], ["Y", 0.5076, 0.3508, 0.9358], ["Y", 0.0384, 0.9801, 0.822], ["Y", 0.9506, 0.2778, 0.6545], ["O", 0.3428, 0.1765, 0.9608], ["Y", 0.1604, 0.146, 0.9371], ["O", 0.8382, 0.234, 0.8723], ["Y", 0.6297, 0.2274, 0.7835], ["O", 0.1866, 0.4308, 0.8502], ["N", 0.7466, 0.7303, 0.8102], ["Hf", 0.6001, 0.5988, 0.7796], ["N", 0.1684, 0.0539, 0.6231], ["Hf", 0.9432, 0.16, 0.7744], ["O", 0.3281, 0.2627, 0.9055], ["O", 0.2537, 0.8899, 0.735], ["Hf", 0.7433, 0.1589, 0.7232], ["O", 0.0777, 0.8196, 0.6695], ["O", 0.0449, 0.1435, 0.6724], ["Y", 0.1593, 0.7261, 0.703], ["Hf", 0.3975, 0.5507, 0.7136], ["Y", 0.9749, 0.36, 0.8346], ["N", 0.2595, 0.7475, 0.6221], ["Y", 0.2536, 0.8286, 0.8106], ["O", 0.7702, 0.8517, 0.6788], ["Y", 0.8954, 0.0597, 0.8705], ["O", 0.844, 0.7146, 0.6287], ["O", 0.7391, 0.4982, 0.6763], ["N", 0.5826, 0.5922, 0.731], ["O", 0.6072, 0.7937, 0.6292], ["N", 0.1178, 0.1187, 0.8598], ["Y", 0.4332, 0.8444, 0.7528], ["O", 0.0559, 0.818, 0.7927], ["Y", 0.6906, 0.6769, 0.8566], ["Y", 0.6347, 0.6377, 0.6547], ["Y", 0.9671, 0.9326, 0.6543], ["O", 0.6156, 0.8535, 0.9156], ["Y", 0.2193, 0.7784, 0.9286], ["O", 0.994, 0.9922, 0.9636], ["Y", 0.2978, 0.9487, 0.6451], ["O", 0.4395, 0.0034, 0.7865], ["O", 0.7394, 0.1943, 0.6802], ["O", 0.1625, 0.8875, 0.8464], ["Y", 0.9039, 0.8507, 0.9275], ["O", 0.7399, 0.1122, 0.7722], ["N", 0.8325, 0.6721, 0.9553], ["O", 0.2965, 0.6533, 0.7245], ["O", 0.0836, 0.5344, 0.6693], ["O", 0.7922, 0.5477, 0.8514], ["N", 0.0332, 0.5099, 0.9581], ["Y", 0.2782, 0.5822, 0.6493], ["O", 0.4531, 0.2241, 0.8562], ["Y", 0.1078, 0.4907, 0.7516], ["O", 0.2551, 0.141, 0.7321], ["Y", 0.6617, 0.8963, 0.8114], ["O", 0.1335, 0.9278, 0.9184], ["Y", 0.3223, 0.3418, 0.8616], ["O", 0.2528, 0.6742, 0.7807], ["N", 0.6724, 0.9974, 0.9729], ["Y", 0.1157, 0.4439, 0.9252], ["Y", 0.0778, 0.9204, 0.7523], ["O", 0.3588, 0.8964, 0.8946], ["N", 0.8297, 0.3937, 0.6241], ["O", 0.375, 0.9003, 0.6825], ["O", 0.1245, 0.1205, 0.7858], ["Y", 0.4569, 0.7688, 0.8769], ["Y", 0.597, 0.9228, 0.6676], ["O", 0.897, 0.7604, 0.73], ["Y", 0.8472, 0.5005, 0.9368], ["N", 0.9553, 0.2642, 0.7348], ["Y", 0.7686, 0.5336, 0.7275], ["O", 0.3501, 0.7677, 0.9662], ["O", 0.6742, 0.3886, 0.9054], ["O", 0.4768, 0.5751, 0.8711], ["O", 0.4953, 0.5179, 0.9594], ["N", 0.6199, 0.9536, 0.7179], ["N", 0.4778, 0.4443, 0.6321], ["O", 0.0606, 0.3587, 0.7916], ["Y", 0.3191, 0.2895, 0.771], ["O", 0.7681, 0.3298, 0.8186], ["Y", 0.9315, 0.5944, 0.6514], ["Y", 0.7433, 0.8351, 0.7252], ["Y", 0.0056, 0.693, 0.8678], ["O", 0.5224, 0.0607, 0.6298], ["O", 0.9401, 0.0178, 0.7451]]}, "definitions": "The barrier for holes is the channel's valence edge less the insulator's, and that for electrons is the insulator's conduction edge less the channel's. By our own rule, the glass's valence edge passes over one filled level for every 20 anions, which in oxides usually puts it 0.2 to 0.7 eV under the highest, and with nitrogen can put it further. Its conduction edge passes over up to as many empty levels that are spread over fewer than ten atoms.", "run_times": ["r²SCAN and HSE06 on the channel's crystal (4 atoms): 11 s on 16 vCPUs (Intel Xeon).", "melt, quench and vibrations of the glass with PET-MAD, 6 runs (99 atoms): 1,020 to 1,263 s each on 4 vCPUs (Intel Xeon).", "r²SCAN relaxation of the glass in the DFT code, 6 runs (99 atoms): 107 to 675 s each on 16 vCPUs (AMD EPYC, Intel Xeon).", "levels of the glass in the DFT code, once with HSE06 and twice with dielectric-dependent PBE0, 6 runs (99 atoms): 338 to 445 s each on 16 vCPUs (AMD EPYC, Intel Xeon).", "melt and quench of the insulator on the channel with PET-MAD, 10 runs (282 atoms): 803 to 6,969 s each on 16 vCPUs (AMD EPYC, Intel Xeon).", "r²SCAN relaxation of the stack in the DFT code, 10 runs (372 atoms): 495 to 2,104 s each on 16 vCPUs (AMD EPYC, Intel Xeon)."]}